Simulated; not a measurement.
{"formula": "Ca3Ag2AuIn3", "space_group": "P-62m", "property": "electric field gradients and quadrupole couplings", "method": {"name": "r²SCAN", "program": "dft", "known_error": "These runs use's own PAW data, which differ from the ground state's."}, "notes": ["The gradients are for atoms at rest. Vzz is the tensor's principal value of largest size. A coupling is the size of eQVzz/h, for the isotope's tabulated quadrupole moment Q (Stone, IAEA, INDC(NDS)-0833, 2021).", "Spin–orbit coupling is left out, which can move the gradients at and beside Au and In. In our tests it moved some heavy elements' by next to nothing, and Bi's in Bi₂Se₃ by over half."], "caution": "Some of these results are doubtful; see the notes after them.", "structure": {"cell": {"a": 7.822, "c": 4.115}, "sites": [["Ca", "3f", 0.4013, 0, 0], ["Ag", "2d", "1/3", "2/3", 0.5], ["Au", "1a", 0, 0, 0], ["In", "3g", 0.7432, 0, 0.5]], "relaxed_in": "r²SCAN", "starting_structure": "a calculated one from the Open Quantum Materials Database"}, "values": {"sites": {"Ca": {"Vzz_1e21_V_per_m2": 0.25, "asymmetry": 0.3, "isotope": "43Ca", "quadrupole_coupling_size_MHz": 0.245, "highest_NQR_line_MHz": 0.052}, "Ag": {"Vzz_1e21_V_per_m2": 11.5, "asymmetry": 0.0}, "Au": {"Vzz_1e21_V_per_m2": 2.0, "asymmetry": 0.0, "Vzz_axis": "along c", "isotope": "197Au", "quadrupole_coupling_size_MHz": 26.4, "highest_NQR_line_MHz": 13.2}, "In": {"Vzz_1e21_V_per_m2": -5.03, "asymmetry": 0.41, "isotope": "115In", "quadrupole_coupling_size_MHz": 93.9, "highest_NQR_line_MHz": 15.4}}}, "ground_state": {"method": "r²SCAN", "program": "dft", "energy_above_hull_meV_per_atom": 27, "magnetic_order": "none"}, "notes_on_the_results": {"notes": ["At Au, a coarser mesh of k-points changes the gradient by 11%.", "By Löwdin's projections in the DFT code, Au's d orbitals hold 9.61 electrons, and dxy + dx²−y² − (dxz + dyz)/2 − dz² is +0.04, with z along the axis of Vzz. These counts move charge from anions to cations, so they compare only between sites with like neighbours, and to about 0.03 electron. A positive imbalance makes Vzz more positive, but uneven p orbitals, which aren't counted, often outweigh it.", "The gradient at Au is less sure than the known error says. Those of linear gold(I) were 11 to 38% too small, and those of square-planar gold(III) up to 1.9 mm/s off, most of all where the measured one is near zero.", "At Ca, Ag and In, a coarser mesh of k-points may change the gradient by up to a quarter, or by 0.04 × 10²¹ V/m² where it is small."]}, "run_times": {"this_property": ["r²SCAN single point with electric field gradients (9 atoms, 2,420 k-points): 1.8 min on 4 vCPUs (Intel Xeon).", "r²SCAN single point with electric field gradients on a coarser k-mesh as a check (9 atoms, 1,024 k-points): 73 s on 4 vCPUs (Intel Xeon).", "r²SCAN single point (9 atoms, 588 k-points): 43 s on 4 vCPUs (AMD EPYC).", "Together these used 15 vCPU-minutes."]}}